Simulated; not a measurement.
{"series": "A metal's adatom takes a ligand from the terrace and desorbs (the metal and its face: Rh on Rh(111); the element that it takes: Br; the atoms of that element that it already has: 1; its other ligands, which are O atoms: 0)", "what_changes": "the atoms of that element on the cell's terrace", "about": "These values are gathered from the members' own records, and the series may have further members that aren't given here. A pair of members is compared in the methods that have both. The methods disagree on it if two put it in opposite orders, each by more than any stated margin, and it's otherwise too close to tell if one is within that margin. Signs are counted likewise. A percentage is null where the mean size is within the margin. Agreement between methods doesn't show that they're right.", "quantities": [{"quantity": "the barrier to the ligand's uptake, from the lowest earlier minimum, in eV", "methods_and_checks": ["Plane-wave PAW DFT on slabs in the DFT code, with no zero-point terms. A learned potential proposed the structures, r²SCAN+rVV10 converged them, and any other method is a single point on those. This sort of step hasn't been checked against measurements. In a related check of 14 measured bonds of H, O, Cl and I atoms to metals, r²SCAN+rVV10 overbound by a mean 12% (28% in the four with a halogen), where RPBE erred by 5%. The methods' agreement is therefore also counted without them. Each member's path starts from just one arrangement. So a difference of several tenths of an eV, or as much as a barrier itself, may only reflect the side from which the ligand comes, or a missed path."], "members": [{"member": "1", "note": "Its own record lists a doubt. Its saddle is very loose, or another motion's. The barrier's saddle is that of the approach across the terrace, with the new bond's atoms still 3.8 Å apart.", "r²SCAN+rVV10": 0.12, "rev-vdW-DF2": 0.16, "RPBE": 0.18}, {"member": "4", "note": "Its own record lists a doubt. Its saddle is very loose, or another motion's. The barrier's saddle is that of the approach across the terrace, with the new bond's atoms still 4.2 Å apart. Its path ends 0.26 eV above the lowest adsorbed product found.", "r²SCAN+rVV10": 0.11, "rev-vdW-DF2": 0.12, "RPBE": 0.13}], "agreement": {"margin": 0.03, "rev-vdW-DF2 against r²SCAN+rVV10": {"on_each_member's_sign": {"agree": 2, "disagree": 0}, "on_each_pair's_order": {"agree": 0, "disagree": 0, "too_close_to_tell": 1}, "mean_difference": 0.025, "mean_absolute_difference_as_percent_of_the_mean_size": 21.7, "mean_absolute_difference_in_changes_between_members_as_percent_of_their_mean_size": null}, "RPBE against r²SCAN+rVV10": {"on_each_member's_sign": {"agree": 2, "disagree": 0}, "on_each_pair's_order": {"agree": 0, "disagree": 0, "too_close_to_tell": 1}, "mean_difference": 0.04, "mean_absolute_difference_as_percent_of_the_mean_size": 34.8, "mean_absolute_difference_in_changes_between_members_as_percent_of_their_mean_size": null}}}, {"quantity": "the reaction energy of the ligand's uptake, to the lowest adsorbed product found, in eV", "methods_and_checks": ["Plane-wave PAW DFT on slabs in the DFT code, with no zero-point terms. A learned potential proposed the structures, r²SCAN+rVV10 converged them, and any other method is a single point on those. This sort of step hasn't been checked against measurements. In a related check of 14 measured bonds of H, O, Cl and I atoms to metals, r²SCAN+rVV10 overbound by a mean 12% (28% in the four with a halogen), where RPBE erred by 5%. The methods' agreement is therefore also counted without them."], "members": [{"member": "1", "note": "Its own record lists a doubt.", "r²SCAN+rVV10": -0.21, "rev-vdW-DF2": -0.23, "RPBE": -0.23}, {"member": "4", "note": "Its own record lists a doubt.", "r²SCAN+rVV10": -0.48, "rev-vdW-DF2": -0.47, "RPBE": -0.5}], "agreement": {"margin": 0.03, "rev-vdW-DF2 against r²SCAN+rVV10": {"on_each_member's_sign": {"agree": 2, "disagree": 0}, "on_each_pair's_order": {"agree": 1, "disagree": 0}, "mean_difference": -0.005, "mean_absolute_difference_as_percent_of_the_mean_size": 4.3, "mean_absolute_difference_in_changes_between_members_as_percent_of_their_mean_size": 11.1}, "RPBE against r²SCAN+rVV10": {"on_each_member's_sign": {"agree": 2, "disagree": 0}, "on_each_pair's_order": {"agree": 1, "disagree": 0}, "mean_difference": -0.02, "mean_absolute_difference_as_percent_of_the_mean_size": 5.8, "mean_absolute_difference_in_changes_between_members_as_percent_of_their_mean_size": 0.0}}}, {"quantity": "the desorption energy of the lowest adsorbed product found, in eV", "methods_and_checks": ["Plane-wave PAW DFT on slabs in the DFT code, with no zero-point terms. A learned potential proposed the structures, r²SCAN+rVV10 converged them, and any other method is a single point on those. This sort of step hasn't been checked against measurements. In a related check of 14 measured bonds of H, O, Cl and I atoms to metals, r²SCAN+rVV10 overbound by a mean 12% (28% in the four with a halogen), where RPBE erred by 5%. The methods' agreement is therefore also counted without them."], "members": [{"member": "1", "note": "Its own record lists a doubt.", "r²SCAN+rVV10": 5.01, "rev-vdW-DF2": 4.82, "RPBE": 3.11}, {"member": "4", "note": "Its own record lists a doubt.", "r²SCAN+rVV10": 4.81, "rev-vdW-DF2": 4.67, "RPBE": 2.8}], "agreement": {"margin": 0.03, "all methods but RPBE": {"on_each_member's_sign": {"agree": 2, "disagree": 0}, "on_each_pair's_order": {"agree": 1, "disagree": 0}}, "all methods": {"on_each_member's_sign": {"agree": 2, "disagree": 0}, "on_each_pair's_order": {"agree": 1, "disagree": 0}}, "rev-vdW-DF2 against r²SCAN+rVV10": {"on_each_member's_sign": {"agree": 2, "disagree": 0}, "on_each_pair's_order": {"agree": 1, "disagree": 0}, "mean_difference": -0.165, "mean_absolute_difference_as_percent_of_the_mean_size": 3.4, "mean_absolute_difference_in_changes_between_members_as_percent_of_their_mean_size": 25.0}, "RPBE against r²SCAN+rVV10": {"on_each_member's_sign": {"agree": 2, "disagree": 0}, "on_each_pair's_order": {"agree": 1, "disagree": 0}, "mean_difference": -1.95, "mean_absolute_difference_as_percent_of_the_mean_size": 39.8, "mean_absolute_difference_in_changes_between_members_as_percent_of_their_mean_size": 55.0}}}, {"quantity": "the reaction energy, to the product in the gas, in eV", "methods_and_checks": ["Plane-wave PAW DFT on slabs in the DFT code, with no zero-point terms. A learned potential proposed the structures, r²SCAN+rVV10 converged them, and any other method is a single point on those. This sort of step hasn't been checked against measurements. In a related check of 14 measured bonds of H, O, Cl and I atoms to metals, r²SCAN+rVV10 overbound by a mean 12% (28% in the four with a halogen), where RPBE erred by 5%. The methods' agreement is therefore also counted without them."], "members": [{"member": "1", "note": "Its own record lists a doubt.", "r²SCAN+rVV10": 4.8, "rev-vdW-DF2": 4.6, "RPBE": 2.88}, {"member": "4", "note": "Its own record lists a doubt.", "r²SCAN+rVV10": 4.33, "rev-vdW-DF2": 4.2, "RPBE": 2.3}], "agreement": {"margin": 0.03, "all methods but RPBE": {"on_each_member's_sign": {"agree": 2, "disagree": 0}, "on_each_pair's_order": {"agree": 1, "disagree": 0}}, "all methods": {"on_each_member's_sign": {"agree": 2, "disagree": 0}, "on_each_pair's_order": {"agree": 1, "disagree": 0}}, "rev-vdW-DF2 against r²SCAN+rVV10": {"on_each_member's_sign": {"agree": 2, "disagree": 0}, "on_each_pair's_order": {"agree": 1, "disagree": 0}, "mean_difference": -0.165, "mean_absolute_difference_as_percent_of_the_mean_size": 3.6, "mean_absolute_difference_in_changes_between_members_as_percent_of_their_mean_size": 14.9}, "RPBE against r²SCAN+rVV10": {"on_each_member's_sign": {"agree": 2, "disagree": 0}, "on_each_pair's_order": {"agree": 1, "disagree": 0}, "mean_difference": -1.98, "mean_absolute_difference_as_percent_of_the_mean_size": 43.3, "mean_absolute_difference_in_changes_between_members_as_percent_of_their_mean_size": 23.4}}}]}